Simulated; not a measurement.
{"formula": "SrGa2Te2Se2", "space_group": "Cccm", "property": "Bader charges", "method": {"name": "r²SCAN+rVV10, with Bader's analysis of the density", "program": "our DFT code", "known_error": "In our tests on over 100 crystals, our DFT code's and VASP's mean charges of an element differed by 0.01 e in the median, and by about 0.3 e at most, in perchlorates, where our DFT code's match a calculation with all the electrons."}, "notes": ["A Bader charge is not an oxidation state: in a salt it's usually smaller, and in an alloy it also counts how the atoms share the space.", "Our own script averages the atoms' charges, and gives any maximum of the density on a bond between two like atoms of a non-metal or metalloid to those atoms.", "The values leave out spin–orbit coupling.", "The remaining notes are on the crystal's structure and ground state.", "The gap in r²SCAN+rVV10 is typically 20 to 30% too narrow, by our tests."], "values": {"mean_charges_e": {"Sr": 1.53, "Ga": 0.9, "Te": -0.74, "Se": -0.93}, "mean_basin_volumes_Å3": {"Sr": 20.7, "Ga": 15.3, "Te": 41.8, "Se": 35.8}}, "structure": {"cell": {"a": 6.536, "b": 11.247, "c": 11.407}, "sites": [["Sr", "4a", 0, 0, 0.25], ["Ga", "8l", 0.0121, 0.2629, 0], ["Te", "8k", 0.25, 0.25, 0.3258], ["Se", "8l", 0.228, 0.0843, 0]], "relaxed_in": "r²SCAN+rVV10", "starting_structure": "a calculated one, made by putting other elements into a structure from the Materials Project or the Crystallography Open Database and relaxing it with the learned potential PET-OMat"}, "ground_state": {"method": "r²SCAN+rVV10", "program": "our DFT code", "energy_above_hull_meV_per_atom": 21, "magnetic_order": "none"}, "run_times": {"this_property": ["Our DFT code, r²SCAN+rVV10 single point with Bader charges (14 atoms, 108 k-points): 17 s on 16 vCPUs (AMD EPYC)."]}}